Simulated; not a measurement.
{"formula": "C8H12MgN2O8", "space_group": "P2_1/c", "property": "refractive index and optical absorption", "method": {"name": "r²SCAN+rVV10 by independent particles, moved to HSE06's gap, without excitons, local fields, phonons or spin–orbit coupling", "program": "dft", "known_error": "In our tests on 54 crystals with direct gaps over 1.2 eV, it missed the refractive index measured below the gap by 3% on average, while Abbe numbers were about a quarter too high, and absorption near the edge was often only half the measured."}, "notes": ["Local fields, which are strong in a molecule or a molecular ion, would lower the index most along its bonds, and can halve the birefringence, though they hardly changed a carbonate's.", "The remaining notes are on the crystal's structure and ground state.", "The gap in r²SCAN+rVV10 is typically 20 to 30% too narrow, by our tests."], "structure": {"cell": {"a": 7.603, "b": 9.385, "c": 7.37, "beta": 108.71}, "sites": [["N", "4e", 0.3596, 0.079, 0.5377], ["H", "4e", 0.1446, 0.0865, 0.6534], ["H", "4e", 0.2223, 0.609, 0.9199], ["H", "4e", 0.2561, 0.2508, 0.6514], ["H", "4e", 0.3466, 0.5874, 0.549], ["H", "4e", 0.3374, 0.6137, 0.1705], ["H", "4e", 0.3569, 0.079, 0.039], ["Mg", "2a", 0, 0, 0], ["C", "4e", 0.0521, 0.1892, 0.3808], ["C", "4e", 0.2052, 0.155, 0.5691], ["C", "4e", 0.348, 0.5754, 0.0339], ["C", "4e", 0.4937, 0.1521, 0.5007], ["O", "4e", 0.0301, 0.6936, 0.6343], ["O", "4e", 0.0161, 0.094, 0.2553], ["O", "4e", 0.2896, 0.4995, 0.5748], ["O", "4e", 0.4948, 0.2146, 0.9954]], "relaxed_in": "r²SCAN+rVV10", "starting_structure": "a measured one from the Crystallography Open Database"}, "values": {"refractive_index_at_long_wavelengths": 1.66, "electronic_permittivity": 2.74, "refractive_index_at_589_nm": 1.67, "refractive_index_at_589_nm_by_polarisation": {"nearly perpendicular to the ab plane": 1.57, "at 8° from a": 1.68, "along b": 1.77}, "birefringence_at_long_wavelengths": 0.19, "birefringence_at_589_nm": 0.202, "abbe_number": 51, "onset_of_direct_absorption_at_1_per_μm_eV": 5.93, "onset_above_band_gap_eV": 0.22, "onset_of_direct_absorption_at_10_per_μm_eV": 6.11, "direct_absorption_at_589_nm_per_μm": 0, "efficiency_of_an_ideal_solar_cell_0.5_μm_thick_by_direct_absorption_percent": 0.0}, "ground_state": {"method": "r²SCAN+rVV10", "program": "dft", "energy_above_hull_meV_per_atom": 128, "magnetic_order": "none"}, "notes_on_the_results": {"notes": ["Every transition is moved up by 1.17 eV, which makes the least direct gap 5.74 eV, as in HSE06. The band gap in HSE06 is 5.71 eV, and without phonons nothing is absorbed between the two.", "The transition across r²SCAN+rVV10's least direct gap, at Γ, is forbidden or nearly so: its Kane energy 2|p|²/m is under 0.01 eV. The first transition at that point whose mean Kane energy is 1 eV or more lies 1.38 eV higher.", "Some polarisation reaches 1 per μm at 5.88 eV, and at 6.45 eV all of them do, a spread of 0.57 eV. The first polarisation lies along b and the last nearly perpendicular to the ab plane, 90° apart.", "Up to 13 eV, the mean ε₂, smoothed, has 5 peaks, of which the lowest in energy and the most prominent are 1.6 at 6.6 eV, 1.6 at 7.0 eV, 2.1 at 8.1 eV and 2.4 at 10.3 eV.", "The onsets share the error of HSE06's gap. In our tests on crystals other than halides to which it gave 4 to 6 eV, HSE06 missed 14 measured band gaps by 0.4 eV on average, nearly always too narrow, and 28 edges of absorption by as much, either way."]}, "run_times": {"this_property": ["HSE06 single point with band energies (62 atoms, 12 k-points, bands at 6 k-points): 30 s on 16 vCPUs (AMD EPYC).", "r²SCAN+rVV10 single point with independent-particle optics, 2 runs (62 atoms, 45 k-points): 24 s (1 k-point for the optics, 94 empty bands) and 5.5 min (133 empty bands) on 16 vCPUs (AMD EPYC).", "Together these used 1.7 vCPU-hours."]}}